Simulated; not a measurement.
{"formula": "Y5Pa2O12", "space_group": "C2/m", "property": "effective masses", "method": {"name": "r²SCAN without spin–orbit coupling or phonons, as the bare bands' conductivity masses, averaged over each edge's carriers at 300 K", "program": "The DFT code and BoltzTraP2 26.3.1"}, "notes": ["A carrier's mass is the harmonic mean over directions.", "The distance to the next band is the least at one k-point, among the states within 0.1 eV of the edge.", "A density-of-states mass is that of one band with both spins which would hold as many carriers.", "The moments are held in their order, which a real crystal may have lost at 300 K. Another order, even of nearly the same energy, can halve or double a heavy mass.", "Values are capped at 50 mₑ. A heavier mass is only rough, and the interpolation's noise can make it far too light.", "In reality an actinide's 5f bands are much changed by spin–orbit coupling and by correlation, which are left out, so the figures for any edge that is made of them are only a rough guide.", "Coordinates of k are in the reciprocal axes of the conventional cell.", "The remaining notes are on the crystal's structure and ground state.", "Few compounds of Pa have been made, so a missing competing phase is likelier than usual.", "A partly filled 5f shell has several states in r²SCAN, and a calculation can end in one that is up to 0.1 eV per atom above the lowest, with another gap and another ranking of the magnetic orders.", "r²SCAN puts the filled 5f levels of protactinium too high and the empty ones too low, so the real gap may be much wider than r²SCAN's, as it was by 1.5 to 2 eV in our tests of three dioxides.", "With spin–orbit coupling a gap in r²SCAN is usually too narrow, so it needn't be nearer the real one than the gap without.", "r²SCAN can choose the wrong magnetic order, or give one to a crystal that really has none."], "caution": "Some of these results are doubtful; see the notes after them.", "values": {"electron_mass_mₑ": 12, "electron_masses_by_direction_mₑ": {"along b": 4.3, "at 9° from the normal to the bc plane": "over 50", "at 9° from c": "over 50"}, "electron_density_of_states_mass_mₑ": 13, "effective_density_of_conduction_states_at_300_K_per_cm3": 1.1e+21, "conduction_bottom_at": "zone-boundary point k = (0.5, 0.5, 0)", "distance_to_the_next_conduction_band_of_its_spin_eV": 0.0, "distance_to_the_conduction_bottom_of_the_other_spin_eV": 0.05, "hole_mass_mₑ": 11, "hole_masses_by_direction_mₑ": {"along b": 4.5, "at 5° from the normal to the bc plane": 23, "at 5° from c": "over 50"}, "hole_density_of_states_mass_mₑ": 8.8, "effective_density_of_valence_states_at_300_K_per_cm3": 6.5e+20, "valence_top_at": "near k = (0.02, 0.38, −0.01)", "distance_to_the_next_valence_band_of_its_spin_eV": 2.68, "distance_to_the_valence_top_of_the_other_spin_eV": 2.74}, "structure": {"cell": {"a": 12.413, "b": 6.18, "c": 7.778, "beta": 107.82}, "sites": [["Y", "2a", 0, 0, 0], ["Y", "4i", 0.2944, 0, 0.1353], ["Y", "4i", 0.3118, 0, 0.7083], ["Pa", "4h", 0, 0.2276, 0.5], ["O", "4i", 0.0218, 0, 0.2901], ["O", "4i", 0.4925, 0, 0.6842], ["O", "8j", 0.1514, 0.2554, 0.0586], ["O", "8j", 0.1773, 0.2631, 0.6151]], "relaxed_in": "r²SCAN", "starting_structure": "a guess, made by putting other elements into a known structure and scaling its cell"}, "ground_state": {"method": "r²SCAN", "program": "dft", "energy_above_hull_meV_per_atom": 240, "magnetic_order": "ferromagnetic", "kind_of_order_is_decided_in_this_method": false}, "notes_on_the_results": {"notes": ["Electrons, whose edge lies at the zone-boundary point k = (0.5, 0.5, 0): 4.31 mₑ along b, 150 at 9° from the normal to the bc plane and 380 at 9° from c, with a harmonic mean of 12.4. Their density-of-states mass, that of one band with both spins which would hold as many carriers as all their valleys do, is 12.8 mₑ. At the edge's own wavevector, the next band of its spin lies 0.05 eV higher. Among the states within 0.1 eV of the edge, that vertical distance falls to zero. The other spin's edge lies about 0.05 eV higher.", "Holes, whose edge lies at a point near k = (0.02, 0.38, −0.01): 4.53 mₑ along b, 23.1 at 5° from the normal to the bc plane and 91 at 5° from c, with a harmonic mean of 10.9. Their density-of-states mass, that of one band with both spins which would hold as many carriers as all their valleys do, is 8.76 mₑ. At the edge's own wavevector, the next band of its spin lies 2.83 eV lower. Among the states within 0.1 eV of the edge, that vertical distance falls to about 2.68 eV. The other spin's edge lies about 2.74 eV lower.", "The gap of these bands, 0.92 eV, is well under HSE06's, 1.67, so their edges may be other states than the real ones, or have other shapes.", "The remaining notes are on the crystal's structure and ground state.", "The ground state's moments on protactinium are the spins alone, without the orbital moments that spin–orbit coupling brings. The real moments on protactinium, and their order, may be quite different, or they may vanish.", "The magnetic order is undecided, since the lowest states are too close to rank with confidence."], "on_the_method": {"known_error": "We have no test on magnets or on bands as narrow as its electrons' and holes', whose masses depend strongly on the functional, and whose real carriers often hop as small polarons."}}, "run_times": {"this_property": ["r²SCAN single point with band energies, 5 runs (19 atoms, 180 k-points, spin-polarised): from 18 s (bands at 1 k-point) to 1.8 min (bands at 320 k-points) on 16 vCPUs (Intel Xeon), summing to 5.3 min.", "BoltzTraP2, band interpolation and Boltzmann transport (19 atoms, 6 bands, 232 irreducible k-points): 5 s on 4 vCPUs (AMD EPYC).", "Together these used 85 vCPU-minutes."]}}